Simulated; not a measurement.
{"formula": "IrSe2", "space_group": "Pnma", "property": "relaxed structure and ground state", "method": {"name": "revPBE+D3", "program": "dft", "in_general": "The crystal is relaxed with density functional theory in a plane-wave PAW code, using revPBE+D3, with spin. That is revPBE, a GGA functional, with the D3(BJ) correction for dispersion forces. DFT starts from a learned potential's guess (PET-MAD or PET-OMat) where that lies near the starting structure, and from the starting structure too where the guess goes far. A few collinear magnetic orders are tried wherever a moment survives, and the relaxation keeps the starting symmetry unless such an order lowers it. All this is at 0 K, for perfectly ordered crystals, without zero-point energy, spin–orbit coupling or a Hubbard U."}, "values": {"volume_Å3_per_atom": 19.2, "density_g_per_cm3": 10.1, "formation_energy_eV_per_atom": -0.334, "band_gap_eV": 0.09, "least_direct_gap_eV": 0.5, "magnetic_order": "none"}, "structure": {"cell": {"a": 20.828, "b": 3.744, "c": 5.909}, "sites": [["Ir", "4c", 0.0762, 0.25, 0.0747], ["Ir", "4c", 0.3054, 0.25, 0.0643], ["Se", "4c", 0.1203, 0.25, 0.4601], ["Se", "4c", 0.262, 0.25, 0.6866], ["Se", "4c", 0.3614, 0.25, 0.4332], ["Se", "4c", 0.4926, 0.25, 0.7322]], "relaxed_in": "revPBE+D3", "starting_structure": "a measured one from the Crystallography Open Database", "before_relaxation": {"space_group": "Pnma", "cell": {"a": 20.94, "b": 3.74, "c": 5.93}, "sites": [["Ir", "4c", 0.076, 0.25, 0.073], ["Ir", "4c", 0.304, 0.25, 0.058], ["Se", "4c", 0.121, 0.25, 0.455], ["Se", "4c", 0.263, 0.25, 0.676], ["Se", "4c", 0.363, 0.25, 0.426], ["Se", "4c", 0.493, 0.25, 0.73]]}}, "measured": ["Measured at an unlisted temperature: a = 20.940 Å, b = 3.740 Å and c = 5.930 Å (Wyckoff, Crystal Structures, volume 1, 1963; COD 9009096). The relaxed volume is 0.8% smaller. In the measured cell, the relaxed fractional coordinates put every atom within 0.07 Å of its measured place."], "notes_on_the_results": {"notes": ["Relaxed IrSe₂: space group Pnma, 24 atoms in the primitive cell, 19.20 Å³ per atom, 10.10 g/cm³", "Neighbours: Ir1 has 6 Se at 2.43 to 2.53 Å [IrSe₆ octahedron, angles 82 to 101°]. Ir2 has 6 Se at 2.41 to 2.51 Å [IrSe₆ octahedron, angles 82 to 100°]. Se1 has 3 Ir (1 at 2.46 and 2 at 2.51 Å). Se2 has 3 Ir (1 at 2.41 and 2 at 2.45 Å) and 1 Se at 2.55 Å. Se3 has 3 Ir (2 at 2.43 and 1 at 2.47 Å) and 1 Se at 2.55 Å. Se4 has 3 Ir (1 at 2.51 and 2 at 2.53 Å). The shortest Ir–Ir distance is 3.74 Å.", "Formation energy: −0.334 eV per atom, from fcc Ir (space group Fm-3m) and trigonal Se (space group P3_121).", "Magnetism: no moments. No lower state came from starting with parallel spins.", "Band gap (revPBE+D3): 0.09 eV, indirect, from a point near k = (0, 0.14, 0) to the zone-boundary point k = (0, 0.5, 0.5). The least direct gap is 0.50 eV, at a point near k = (0.28, 0.19, 0.02). Here k is in the reciprocal axes of the conventional cell."]}, "run_times": {"this_calculation": ["revPBE+D3 single point, 3 runs (24 atoms): from 44 s (80 k-points, light settings) to 75 s (20 k-points, spin-polarised) on 4 vCPUs (AMD EPYC), summing to 3.1 min.", "revPBE+D3 single point, 3 runs (24 atoms): from 13 s (196 k-points) to 16 s (80 k-points, spin-polarised, light settings) on 16 vCPUs (AMD EPYC), summing to 43 s.", "revPBE+D3 relaxation (24 atoms, 40 k-points, 8 steps): 14 s on 16 vCPUs (AMD EPYC).", "revPBE+D3 single point with band energies, 2 runs (24 atoms, 48 k-points): 12 s (bands at 43 k-points) and 17 s (bands at 83 k-points) on 16 vCPUs (AMD EPYC).", "revPBE+D3 single point with band energies (24 atoms, 48 k-points, bands at 15 k-points): 33 s on 4 vCPUs (AMD EPYC).", "s-dftd3, D3 dispersion energies at several volumes (24 atoms): 1 s on 4 vCPUs (Intel Xeon).", "Together these used 38 vCPU-minutes."]}}